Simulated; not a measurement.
{"formula": "Li2MgIn", "space_group": "Fm-3m", "property": "plasma frequency and Fermi velocity", "method": {"name": "r²SCAN", "program": "The DFT code and BoltzTraP2 26.3.1", "known_error": "In our tests on 28 metals, its plasma frequencies missed the measured ones by 13% in the median and were mostly too high, most of all in the magnets Fe and FeSn, at 1.7 and 2.6 times the measured."}, "notes": ["BoltzTraP2 interpolated the bands from 104 irreducible k-points. The sums over the Fermi surface are at 300 K, without spin–orbit coupling. The plasma frequency is Drude's, unscreened. All electrons are taken to have one mean free path λ, which isn't calculated. Correlations that make electrons heavier are left out.", "The remaining notes are on the crystal's structure and ground state.", "A real form can lie above another if it is made at high pressure or temperature. DFT can also misrank two forms, as r²SCAN puts rutile above anatase, and hcp Co above bcc."], "values": {"plasma_frequency_eV": 6.78, "rms_fermi_velocity_1e5_m_per_s": 10.7, "resistivity_times_mean_free_path_1e-16_ohm_m2": 11.6}, "structure": {"cell": {"a": 6.675}, "sites": [["Li", "8c", 0.25, 0.25, 0.25], ["Mg", "4a", 0, 0, 0], ["In", "4b", 0.5, 0.5, 0.5]], "relaxed_in": "r²SCAN", "starting_structure": "a calculated one from the Materials Project"}, "ground_state": {"method": "r²SCAN", "program": "dft", "energy_above_hull_meV_per_atom": 23, "magnetic_order": "none"}, "notes_on_the_results": {"notes": ["On their own k-mesh, these sums have 0.29 states per eV and atom at the Fermi level.", "The remaining notes are on the crystal's structure and ground state.", "The crystal lies 23 meV per atom above another structure of this formula, one built by analogy with a form of Li₂MgSi, in space group P-43m."]}, "run_times": {"this_property": ["r²SCAN single point with band energies, 3 runs (4 atoms, 9×9×9 k-mesh): from 7 s (bands at 45 k-points) to 12 s (bands at 320 k-points) on 4 vCPUs (AMD EPYC), summing to 27 s.", "BoltzTraP2, band interpolation and Boltzmann transport, 2 runs (4 atoms, 4 bands): 6 s (45 irreducible k-points) and 6 s (104 irreducible k-points) on 4 vCPUs (AMD EPYC).", "Together these used 2.6 vCPU-minutes."]}}